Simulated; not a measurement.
{"formula": "LaNiSn", "space_group": "P-62m", "property": "orbital make-up of the electronic states", "method": {"name": "r²SCAN, with Löwdin's projections of the states", "program": "our DFT code", "known_error": "In our tests on 61 crystals, our DFT code and VASP agreed within 0.05 eV on a centre and 1 point on a share nine times in ten, but another choice of orbitals often changes a share by 10 to 60% of itself, and typically moves a centre by 0.1 eV, or by 0.3 for an early metal's d and 0.7 for a metal's p."}, "notes": ["Our DFT code projects the states on free atoms' orbitals, made orthogonal by Löwdin's method, and our own script averages over energy, so counts and shares are approximate.", "A shell's centre is the mean energy of the middle 80% of its filled states, over all its element's atoms, and its marks are the means around their 10% and 90% points. Its count includes its share of the bonds, so a formally empty shell has one too.", "Energies are from the Fermi level, and states are counted down to −12 eV, or −17 for La 5d, Sn 5s and Sn 5p. A shell may have gaps between its marks, so its centre is a mean and needn't be a level. Weight in a distant band can pull a mark far out, and the centre too.", "Densities of states are of both spins, and are converged to about 5%, except beside narrow peaks and in dips. Those at the Fermi level are averaged over about 0.1 eV, so beside a steep edge they take in its tail.", "The rest of the states lies in shells that aren't named, such as most elements' outer s, or in no orbital, as between the atoms. Most metals' empty p shells aren't projected on, so their neighbours' counts and shares take in part of that weight.", "The d shell of La is wide enough to take in part of the neighbours' states, so its weight in the filled states and at the Fermi level can be too high.", "The f shell of La is empty in the free atom, so its count is mixed in from other states, and its weight in the filled states and at the Fermi level depends much on the projection.", "These states are calculated without spin–orbit coupling, which would split Sn 5p."], "caution": "The crystal's structure or ground state is in some doubt; see the notes after the results.", "structure": {"cell": {"a": 7.484, "c": 4.108}, "sites": [["La", "3f", 0.4168, 0, 0], ["Ni", "1a", 0, 0, 0], ["Ni", "2d", "1/3", "2/3", 0.5], ["Sn", "3g", 0.7559, 0, 0.5]], "relaxed_in": "r²SCAN", "starting_structure": "a calculated one from the Open Quantum Materials Database"}, "values": {"filled_shells": {"La 5d": {"electrons_per_atom": 2.3, "centre_eV": -2.45, "lower_mark_eV": -6.1, "upper_mark_eV": -0.6}, "La 4f": {"electrons_per_atom": 0.2, "centre_eV": -1.64, "lower_mark_eV": -3.6, "upper_mark_eV": -0.5}, "Ni 3d": {"electrons_per_atom": 8.9, "centre_eV": -1.89, "lower_mark_eV": -2.7, "upper_mark_eV": -1.2}, "Sn 5s": {"electrons_per_atom": 1.3, "centre_eV": -7.71, "lower_mark_eV": -9.5, "upper_mark_eV": -4.7}, "Sn 5p": {"electrons_per_atom": 2.8, "centre_eV": -2.76, "lower_mark_eV": -5.4, "upper_mark_eV": -0.8}}, "states_at_the_fermi_level_per_eV_per_atom": 0.24, "mean_states_per_eV_per_atom_in_ranges_from_the_fermi_level": {"−1.5 to 0 eV": 0.74, "−0.3 to 0 eV": 0.23, "0 to 0.3 eV": 0.42, "0 to 1.5 eV": 0.64}, "shares_at_the_fermi_level_percent": {"La 5d": 36, "Ni 3d": 27, "Sn 5p": 18, "La 4f": 4, "Sn 5s": 3, "the rest": 13}, "states_at_the_fermi_level_per_eV_per_atom_of_its_element": {"La 5d": 0.26, "La 4f": 0.025, "Ni 3d": 0.19, "Sn 5s": 0.021, "Sn 5p": 0.13}}, "ground_state": {"method": "r²SCAN", "program": "our DFT code", "energy_above_hull_meV_per_atom": 14, "magnetic_order": "none"}, "notes_on_the_results": {"notes": ["Within 1.5 eV of the Fermi level the density of states, per eV and atom and averaged over about 0.1 eV, is highest (1.33) at the lower end of that range. Within 1.5 eV of the Fermi level it is lowest (0.23) at −0.10 eV.", "The remaining notes are on the crystal's structure and ground state.", "Another structure of this formula, one from the Materials Project in space group Pnma, lies 12 meV per atom below the crystal."]}, "run_times": {"this_property": ["Our DFT code, r²SCAN single point with density of states (9 atoms, 324 k-points, 1,600-point k-mesh for the density of states): 36 s on 16 vCPUs (AMD EPYC)."]}}